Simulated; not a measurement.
{"formula": "Pb(OH)Cl", "space_group": "Pnma", "property": "refractive index and optical absorption", "method": {"name": "r²SCAN by independent particles, moved to HSE06's gap, without excitons, local fields, phonons or spin–orbit coupling", "program": "dft", "known_error": "In our tests on 54 crystals with direct gaps over 1.2 eV, it missed the refractive index measured below the gap by 3% on average, while Abbe numbers were about a quarter too high, and absorption near the edge was often only half the measured."}, "notes": ["If p, d or f levels of Pb form a band edge, spin–orbit coupling mixes them, which can brighten a weak or forbidden transition, though not one that parity forbids, and can shrink the spread between polarisations.", "The onsets share the error of HSE06's gap. In our tests on ten halides of Tl or Pb, HSE06 without spin–orbit coupling missed the measured gap by 0.3 eV on average, either way.", "In our tests on five halides of Tl or Pb, HSE06's gap with the coupling was 0.4 to 1.0 eV narrower than the measured one.", "Coordinates of k are in the reciprocal axes of the conventional cell.", "The remaining notes are on the crystal's structure and ground state.", "The gap in r²SCAN is typically 20 to 30% too narrow, by our tests.", "With spin–orbit coupling a gap in r²SCAN is usually too narrow, so it needn't be nearer the real one than the gap without."], "caution": "Some of these results are doubtful; see the notes after them.", "values": {"refractive_index_at_long_wavelengths": 2.05, "electronic_permittivity": 4.21, "refractive_index_at_589_nm": 2.11, "refractive_index_at_589_nm_by_polarisation": {"along a": 2.07, "along b": 2.13, "along c": 2.14}, "birefringence_at_long_wavelengths": 0.053, "birefringence_at_589_nm": 0.064, "abbe_number": 23, "onset_of_direct_absorption_at_1_per_μm_eV": 4.52, "onset_above_band_gap_eV": 0.08, "onset_of_direct_absorption_at_10_per_μm_eV": 5.09, "direct_absorption_at_589_nm_per_μm": 0, "efficiency_of_an_ideal_solar_cell_0.5_μm_thick_by_direct_absorption_percent": 0.0}, "structure": {"cell": {"a": 7.146, "b": 4.05, "c": 9.735}, "sites": [["Pb", "4c", 0.2056, 0.25, 0.0846], ["O", "4c", 0.3746, 0.25, 0.4594], ["H", "4c", 0.291, 0.25, 0.3814], ["Cl", "4c", 0.4371, 0.25, 0.8219]], "relaxed_in": "r²SCAN", "starting_structure": "a measured one from the Crystallography Open Database"}, "ground_state": {"method": "r²SCAN", "program": "dft", "energy_above_hull_meV_per_atom": 0, "magnetic_order": "none"}, "notes_on_the_results": {"notes": ["Every transition is moved up by 0.59 eV, which makes the least direct gap 4.50 eV, as in HSE06. The band gap in HSE06 is 4.44 eV, and without phonons nothing is absorbed between the two.", "The transition across r²SCAN's least direct gap, at a point near k = (0.25, 0, 0), is weak: its Kane energy 2|p|²/m is 0.99 eV, as a mean over polarisations (0.00 along a, 0.00 along b and 3.0 along c). The first transition at that point whose mean Kane energy is 1 eV or more lies 0.63 eV higher.", "Some polarisation reaches 1 per μm at 4.50 eV, and at 4.85 eV all of them do, a spread of 0.35 eV. By axis, it is first reached at 4.65 eV along a, 4.85 eV along b and 4.50 eV along c.", "Up to 12 eV, the mean ε₂, smoothed, has a peak of 7.9 at 6.4 eV.", "Spin–orbit coupling, which is left out, narrows the least direct gap by 0.33 eV, and may move the onsets by as much."]}, "run_times": {"this_property": ["HSE06 single point with band energies (16 atoms, 30 k-points, bands at 6 k-points): 42 s on 16 vCPUs (Intel Xeon).", "r²SCAN single point with independent-particle optics, 2 runs (16 atoms, 60 k-points): 17 s (1 k-point for the optics, 31 empty bands) and 3.2 min (57 empty bands) on 4 vCPUs (AMD EPYC).", "Together these used 25 vCPU-minutes."]}}